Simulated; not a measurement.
{"series": "Rh(hfac)(CO)2* + O* → Rh(CF3C(O)CC(CF3)O)(CO)2* + OH* (hfac is hexafluoroacetylacetonate, C5HO2F6) on Rh(111)", "what_changes": "the layer that covers the face", "about": "These values are gathered from the members' own records, and the series may have further members that aren't given here. A pair of members is compared in the methods that have both. The methods disagree on it if two put it in opposite orders, each by more than any stated margin, and it's otherwise too close to tell if one is within that margin. Signs are counted likewise. A percentage is null where the mean size is within the margin. Agreement between methods doesn't show that they're right.", "quantities": [{"quantity": "the top above the reactants, in eV", "methods_and_checks": ["Plane-wave PAW DFT. rev-vdW-DF2 made the structures and vibrations, from starts that learned potentials proposed, and r²SCAN+rVV10, optB88-vdW and RPBE are single points on those structures. optB88-vdW is close kin to rev-vdW-DF2, so their agreement shows little. RPBE has no dispersion, so it binds large fragments too weakly, to the slab and to each other. A star marks what is adsorbed. Energies are electronic, with no zero-point energy unless they say so. PET-MAD ran with D3 dispersion. A covered cell keeps its whole layer, and no barrier to getting through that is counted. Against 15 barriers of small molecules on Ru, Rh, Ir and NiAl, derived from measurements (three are those of functionals that match molecular beams, one of them RPBE), the mean absolute error was 0.41 eV (46% of the mean size) in rev-vdW-DF2, 0.50 (55%) in r²SCAN+rVV10, 0.35 (39%) in optB88-vdW and 0.16 (18%) in RPBE. On average rev-vdW-DF2 put the 7 from the gas 0.56 eV (77%) too low, the 5 splittings on the surface 0.29 eV (31%) too low and the 3 recombinations 0.28 eV (22%) too high. In rev-vdW-DF2, 29 differences between them of over 0.2 eV (0.87 on average) were 58% off, and 86% had the right sign. So rev-vdW-DF2 missed our pass mark (0.2 eV and 25%, with differences under 50% off and 85% right in sign). RPBE met it. Trends between faces are barely tested. No measured case had a halogen, a precursor or a large ligand, or was on Mo or a silicide. That check is of clean faces. Among spectators only two values were checked, water's binding among O on Ru and CO's barrier to burning among O on Rh (with 0.44 of a layer, against the measured 0.5), and the mean absolute error was 0.18 eV (20% of the mean size) in rev-vdW-DF2, 0.33 (37%) in r²SCAN+rVV10, 0.18 (21%) in optB88-vdW and 0.27 (30%) in RPBE. These are too few for a pass."], "members": [{"member": "none", "rev-vdW-DF2": 1.87, "r²SCAN+rVV10": 2.07, "optB88-vdW": 1.89, "RPBE": 1.77}, {"member": "O*, 12 in the cell, or 7.6 a nm²", "note": "Its own record lists doubts. ", "rev-vdW-DF2": 2.61, "r²SCAN+rVV10": 2.5, "optB88-vdW": 2.71, "RPBE": 3.61}], "agreement": {"margin": 0.05, "all methods but RPBE": {"on_each_member's_sign": {"agree": 2, "disagree": 0}, "on_each_pair's_order": {"agree": 1, "disagree": 0}}, "all methods": {"on_each_member's_sign": {"agree": 2, "disagree": 0}, "on_each_pair's_order": {"agree": 1, "disagree": 0}}, "r²SCAN+rVV10 against rev-vdW-DF2": {"on_each_member's_sign": {"agree": 2, "disagree": 0}, "on_each_pair's_order": {"agree": 1, "disagree": 0}, "mean_difference": 0.045, "mean_absolute_difference_as_percent_of_the_mean_size": 6.9, "mean_absolute_difference_in_changes_between_members_as_percent_of_their_mean_size": 41.9}, "optB88-vdW against rev-vdW-DF2": {"on_each_member's_sign": {"agree": 2, "disagree": 0}, "on_each_pair's_order": {"agree": 1, "disagree": 0}, "mean_difference": 0.06, "mean_absolute_difference_as_percent_of_the_mean_size": 2.7, "mean_absolute_difference_in_changes_between_members_as_percent_of_their_mean_size": 10.8}, "RPBE against rev-vdW-DF2": {"on_each_member's_sign": {"agree": 2, "disagree": 0}, "on_each_pair's_order": {"agree": 1, "disagree": 0}, "mean_difference": 0.45, "mean_absolute_difference_as_percent_of_the_mean_size": 24.6, "mean_absolute_difference_in_changes_between_members_as_percent_of_their_mean_size": 148.6}}}]}